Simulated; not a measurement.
{"formula": "Cs2Ga6Ge3Te14", "space_group": "P-3m1", "property": "effective masses", "method": {"name": "r²SCAN+rVV10 without spin–orbit coupling or phonons, as the bare bands' conductivity masses, averaged over each edge's carriers at 300 K", "program": "The DFT code and BoltzTraP2 26.3.1", "known_error": "In our tests against HSE06 with spin–orbit coupling, r²SCAN's mean masses were 8% off for the electrons of 12 semiconductors and 13% off for the holes of nine, which were mostly too light."}, "notes": ["A carrier's mass is the harmonic mean over directions.", "The distance to the next band is the least at one k-point, among the states within 0.1 eV of the edge.", "The remaining notes are on the crystal's structure and ground state.", "Without spin–orbit coupling, a narrow gap in r²SCAN+rVV10 of a compound of Sb, Te, Hg or Tl can be too wide as well as too narrow."], "values": {"electron_mass_mₑ": 0.25, "electron_masses_by_direction_mₑ": {"in the ab plane": 0.18, "along c": 1.2}, "electron_density_of_states_mass_mₑ": 0.34, "effective_density_of_conduction_states_at_300_K_per_cm3": 5.1e+18, "conduction_bottom_at": "Γ", "distance_to_the_next_conduction_band_eV": 0.03, "hole_mass_mₑ": 0.99, "hole_masses_by_direction_mₑ": {"in the ab plane": 0.77, "along c": 2.5}, "hole_density_of_states_mass_mₑ": 1.5, "effective_density_of_valence_states_at_300_K_per_cm3": 4.4e+19, "valence_top_at": "K", "distance_to_the_next_valence_band_eV": 0.51}, "structure": {"cell": {"a": 8.272, "c": 14.318}, "sites": [["Cs", "2d", "1/3", "2/3", 0.3641], ["Ga", "6i", 0.162, 0.838, 0.8055], ["Ge", "1a", 0, 0, 0], ["Ge", "2c", 0, 0, 0.4151], ["Te", "2d", "1/3", "2/3", 0.8788], ["Te", "6i", 0.1726, 0.8274, 0.1206], ["Te", "6i", 0.1756, 0.8244, 0.6241]], "relaxed_in": "r²SCAN+rVV10", "starting_structure": "a measured one from the Crystallography Open Database"}, "ground_state": {"method": "r²SCAN+rVV10", "program": "dft", "energy_above_hull_meV_per_atom": 0, "magnetic_order": "none"}, "run_times": {"this_property": ["r²SCAN+rVV10 single point with band energies, 6 runs (25 atoms, 36 k-points): from 29 s (bands at 12 k-points) to 3.4 min (bands at 320 k-points) on 16 vCPUs, summing to 11 min.", "BoltzTraP2, band interpolation and Boltzmann transport (25 atoms, 7 bands, 339 irreducible k-points): 8 s on 4 vCPUs (AMD EPYC).", "Together these used 3.0 vCPU-hours."]}}